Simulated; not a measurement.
{"formula": "BaSr6Au3", "space_group": "P2_1/m", "property": "relaxed structure and formation energy", "method": {"name": "r²SCAN", "program": "dft", "known_error": "On alloys and other crystals with few anions or none in our tests, it missed measured formation enthalpies by 0.05 eV per atom and volumes by 1.5% on average. Its competing phases and elements may have used any of our builds. Put on one zero, their energies agreed within 0.13 meV per atom in nine of ten, but about one magnetic run in fifty ended in another state."}, "notes": ["In our tests the cohesive energies of 22 transition metals missed by 0.4 eV per atom on average, and a compound carries its elements' errors in proportion.", "The states at the Fermi level are averaged over about 0.1 eV.", "A label such as Sr1 counts that element's sites, in the structure's order.", "The formation energy is relative to bcc Ba, fcc Sr (ferromagnetic in r²SCAN, unlike the real metal; the moments lower that metal by about 8 meV per Sr atom) and fcc Au."], "values": {"formation_energy_eV_per_atom": -0.481, "cohesive_energy_eV_per_atom": 2.79, "band_gap_eV": 0.0, "states_at_fermi_level_per_eV_per_atom": 0.6, "unenhanced_sommerfeld_coefficient_mJ_per_K2_per_mol_of_atoms": 1.41, "density_g_per_cm3": 4.92, "volume_Å3_per_atom": 42.29, "magnetic_order": "antiferromagnetic", "kind_of_order_is_decided_in_this_method": false, "net_moment_μB_per_formula_unit": 0.0, "dimensions_of_bonding": 3, "is_polar": false, "nearest_neighbours_Å": {"Sr–Au": 3.1, "Ba–Au": 3.83}, "neighbours": {"Ba": "1 Au at 3.83 Å, 8 Sr at 4.10 to 4.60 Å and 2 Ba at 4.71 Å", "Sr1": "4 Au (1 at 3.10, 1 at 3.14 and 2 at 3.16 Å) and 6 Sr at 3.78 to 3.96 Å", "Sr2": "4 Au (2 at 3.22, 1 at 3.47 and 1 at 3.84 Å) and 4 Sr (1 at 3.80, 1 at 4.05 and 2 at 4.18 Å)", "Sr3": "4 Au (2 at 3.14, 1 at 3.32 and 1 at 3.33 Å), 7 Sr at 4.18 to 4.52 Å and 1 Ba at 4.60 Å", "Sr4": "3 Au (2 at 3.13 and 1 at 3.28 Å), 4 Sr (2 at 3.79, 1 at 4.01 and 1 at 4.05 Å) and 2 Ba at 4.10 Å", "Sr5": "3 Au (2 at 3.19 and 1 at 3.34 Å), 5 Sr (2 at 3.86, 1 at 4.19 and 2 at 4.20 Å) and 2 Ba at 4.46 Å [2 more Sr at 4.34 Å]", "Sr6": "2 Au at 3.12 Å (98° apart), 6 Sr at 3.96 to 4.39 Å and 3 Ba (1 at 4.35 and 2 at 4.54 Å)", "Au1": "7 Sr at 3.12 to 3.47 Å", "Au2": "7 Sr (6 at 3.10 to 3.33 and 1 at 3.84 Å)", "Au3": "6 Sr at 3.13 to 3.32 Å and 1 Ba at 3.83 Å"}, "energy_above_hull_meV_per_atom": null}, "structure": {"cell": {"a": 13.113, "b": 4.705, "c": 15.078, "beta": 114.62}, "sites": [["Ba", "2e", 0.1849, 0.25, 0.0858], ["Sr", "2e", 0.1033, 0.25, 0.4828], ["Sr", "2e", 0.3211, 0.25, 0.7455], ["Sr", "2e", 0.5029, 0.25, 0.3733], ["Sr", "2e", 0.6096, 0.25, 0.9925], ["Sr", "2e", 0.7724, 0.25, 0.6494], ["Sr", "2e", 0.9269, 0.25, 0.1962], ["Au", "2e", 0.0307, 0.25, 0.6567], ["Au", "2e", 0.3477, 0.25, 0.5011], ["Au", "2e", 0.5007, 0.25, 0.1525]], "relaxed_in": "r²SCAN", "before_relaxation": {"source": "a calculated one from the Alexandria database", "space_group": "P2_1/m", "cell": {"a": 13.079, "b": 4.684, "c": 15.347, "beta": 114.96}, "sites": [["Ba", "2e", 0.1813, 0.25, 0.0801], ["Sr", "2e", 0.1111, 0.25, 0.4851], ["Sr", "2e", 0.3145, 0.25, 0.7568], ["Sr", "2e", 0.5157, 0.25, 0.3747], ["Sr", "2e", 0.6112, 0.25, 0.9937], ["Sr", "2e", 0.7731, 0.25, 0.6611], ["Sr", "2e", 0.9323, 0.25, 0.1959], ["Au", "2e", 0.0293, 0.25, 0.6561], ["Au", "2e", 0.3501, 0.25, 0.4856], ["Au", "2e", 0.501, 0.25, 0.1524]]}}, "notes_on_the_results": {"notes": ["A learned potential took the first steps in at least one of the crystal's relaxations, and DFT finished the one that gave this structure. No distortion of lower symmetry was looked for, except any that an order of spins or orbitals brings, so the crystal may be unstable against one.", "The energy above the hull has no value, since the competing phases weren't searched for spins that no one atom holds, which could lower them too. Nor were the elements, so the formation energy may be too low. The crystal's state without spin lies at least 62 meV per atom above the hull, by our list of measured and predicted phases in the same method, and perhaps much more.", "The magnetic order is undecided, since the lowest states are too close to rank with confidence. The spin density's absolute value adds up to 1.52 μB per formula unit, and the moments within atomic spheres, without their signs, to 0.12. Before it's relaxed, this state lies 6.8 meV per atom below the one without spin. Another pattern of the spins is too close in energy to rank, so the pattern is in doubt, and with it the bands near the Fermi level. DFT often gives a metal weak moments that the real one lacks, so this one's may not be real.", "The lowest ferrimagnetic state lies 0.3 meV per atom above this one, with the full k-points and before either is relaxed.", "Its bands and formation energy have no values with spin–orbit coupling, since the run with it ended with other moments than the run without, which may or may not be the coupling's doing. Those runs have no gap, with the coupling or without it."]}, "run_times": {"relaxation_and_ground_state": ["The learned potential PET-MAD, first guess at the structure, which DFT may not use (20 atoms): 15 s on 4 vCPUs (Intel Xeon).", "r²SCAN single point, 5 runs (20 atoms): from 12 s (48 k-points, light settings) to 75 s (48 k-points, spin-polarised, light settings) on 16 vCPUs (Intel Xeon), summing to 3.9 min.", "r²SCAN relaxation, 3 runs (20 atoms): from 23 s (18 k-points, 5 steps) to 91 s (48 k-points, 7 steps) on 16 vCPUs (Intel Xeon), summing to 2.5 min.", "r²SCAN single point, 23 runs: from 67 s (20 atoms, 24 k-points, light settings) to 23 min (20 atoms, 120 k-points, spin-polarised) on 4 vCPUs (Intel Xeon), summing to 3.4 h.", "r²SCAN single point, 2 runs (40 atoms, 64 k-points, spin-polarised): 3.7 to 7.3 min each on 16 vCPUs (Intel Xeon).", "r²SCAN relaxation (40 atoms, 64 k-points, spin-polarised, 4 steps): 9.9 min on 16 vCPUs (Intel Xeon).", "r²SCAN single point with band energies (40 atoms, 64 k-points, bands at 65 k-points, spin-polarised): 9.8 min on 16 vCPUs (Intel Xeon).", "r²SCAN single point with density of states (40 atoms, 18 k-points, 144-point k-mesh for the density of states, spin-polarised): 3.0 min on 16 vCPUs (Intel Xeon).", "r²SCAN+SOC single point with density of states (40 atoms, 18 k-points, 144-point k-mesh for the density of states): 3.4 h on 16 vCPUs (Intel Xeon).", "Together these used 79 vCPU-hours."]}}